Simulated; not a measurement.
{"formula": "Ti4SiN3", "space_group": "P6_3/mmc", "property": "phonon spectrum", "method": {"name": "harmonic phonons by finite displacements in r²SCAN", "program": "The DFT code for the forces and phonopy 4.13 for the interpolation, with our own scripts for the force constants and sums", "known_error": "In our tests on crystals that r²SCAN makes metals without moments, the entropy at 298 K was typically 2% from the measured one and at worst 13% too low (13 crystals), the highest optical frequency at Γ, without any longitudinal shift, typically 4% and at worst 14% (14), and the zone's boundary wasn't tested."}, "notes": ["The force constants are from frozen waves at 8 distinct wavevectors, on a superlattice that is at least 11 Å across. The softest waves were calculated again with more k-points.", "The electrons are smeared by 0.15 eV, which weakens any anomaly that comes from the Fermi surface.", "The sums over the modes are given whether or not the crystal survives to each temperature, and leave out anharmonicity, thermal expansion and the electrons' part.", "The k-points can move a metal's low modes far: in our tests a denser mesh raised one by half in one metal, and made a large imaginary one real in another.", "An instability that the Fermi surface causes between the calculated wavevectors could be missed, as could a weak one to a uniform strain.", "The Debye temperature is that of a Debye spectrum with the same mean frequency, and can lie far from the usual one, which rests on the sound waves.", "The dispersion's lines are in the reciprocal axes of the conventional cell, and run from Γ up to the wave that doubles the primitive cell. A point with * is interpolated, which is least sure for the lowest branches, and can make a real mode imaginary."], "values": {"has_imaginary_modes": false, "highest_frequency_cm-1": 599, "optical_frequencies_at_gamma_cm-1": [75, 75, 99, 99, 116, 148, 148, 157, 169, 169, 199, 199, 209, 209, 222, 222, 226, 226, 226, 226, 236, 278, 325, 330, 349, 402, 418, 510, 510, 510, 510, 533, 534, 558, 561, 568, 568, 569, 569, 575, 575, 576, 576, 577, 580], "frequencies_at_zone_boundary_cm-1": {"A": [44, 44, 44, 44, 67, 67, 126, 126, 126, 126, 185, 185, 185, 185, 201, 201, 218, 218, 218, 218, 227, 227, 227, 227, 305, 305, 347, 347, 412, 412, 511, 511, 511, 511, 534, 534, 564, 564, 569, 569, 569, 569, 576, 576, 576, 576, 577, 577], "M": [124, 129, 146, 146, 210, 215, 215, 217, 237, 248, 248, 253, 260, 263, 264, 267, 273, 280, 295, 305, 316, 320, 321, 324, 327, 331, 336, 338, 390, 392, 518, 518, 538, 539, 542, 542, 544, 544, 567, 569, 569, 571, 573, 573, 582, 582, 599, 599], "L": [126, 126, 147, 147, 213, 213, 216, 216, 241, 241, 255, 255, 258, 258, 266, 266, 276, 276, 302, 302, 316, 316, 324, 324, 327, 327, 337, 337, 391, 391, 518, 518, 539, 539, 541, 541, 544, 544, 567, 567, 570, 570, 573, 573, 582, 582, 599, 599]}, "dispersion_cm-1": {"(ζ, 0, 0)": {"ζ = 0": [0, 0, 0, 75, 75, 99, 99, 116, 148, 148, 157, 169, 169, 199, 199, 209, 209, 222, 222, 226, 226, 226, 226, 236, 278, 325, 330, 349, 402, 418, 510, 510, 510, 510, 533, 534, 558, 561, 568, 568, 569, 569, 575, 575, 576, 576, 577, 580], "ζ = 1/4": [122, 129, 133, 140, 170, 174, 185, 186, 193, 204, 217, 220, 222, 232, 237, 238, 246, 246, 249, 260, 261, 272, 276, 288, 314, 319, 325, 336, 398, 399, 509, 511, 530, 530, 533, 533, 554, 555, 558, 561, 564, 566, 571, 571, 577, 578, 592, 592], "ζ = 1/2": [124, 129, 146, 146, 210, 215, 215, 217, 237, 248, 248, 253, 260, 263, 264, 267, 273, 280, 295, 305, 316, 320, 321, 324, 327, 331, 336, 338, 390, 392, 518, 518, 538, 539, 542, 542, 544, 544, 567, 569, 569, 571, 573, 573, 582, 582, 599, 599]}, "(ζ, ζ, 0)": {"ζ = 0": [0, 0, 0, 75, 75, 99, 99, 116, 148, 148, 157, 169, 169, 199, 199, 209, 209, 222, 222, 226, 226, 226, 226, 236, 278, 325, 330, 349, 402, 418, 510, 510, 510, 510, 533, 534, 558, 561, 568, 568, 569, 569, 575, 575, 576, 576, 577, 580], "ζ = 1/3*": [109, 113, 151, 151, 216, 216, 219, 219, 255, 258, 260, 263, 271, 271, 273, 273, 298, 298, 300, 300, 310, 312, 325, 326, 331, 331, 336, 336, 378, 378, 532, 532, 537, 537, 537, 537, 546, 546, 548, 548, 581, 581, 584, 584, 594, 594, 596, 597], "ζ = 1/2": [124, 129, 146, 146, 210, 215, 215, 217, 237, 248, 248, 253, 260, 263, 264, 267, 273, 280, 295, 305, 316, 320, 321, 324, 327, 331, 336, 338, 390, 392, 518, 518, 538, 539, 542, 542, 544, 544, 567, 569, 569, 571, 573, 573, 582, 582, 599, 599]}, "(0, 0, ζ)": {"ζ = 0": [0, 0, 0, 75, 75, 99, 99, 116, 148, 148, 157, 169, 169, 199, 199, 209, 209, 222, 222, 226, 226, 226, 226, 236, 278, 325, 330, 349, 402, 418, 510, 510, 510, 510, 533, 534, 558, 561, 568, 568, 569, 569, 575, 575, 576, 576, 577, 580], "ζ = 1/4*": [22, 22, 35, 63, 63, 97, 110, 110, 140, 140, 175, 175, 175, 194, 194, 213, 213, 221, 221, 224, 226, 226, 227, 227, 289, 317, 338, 349, 405, 416, 510, 510, 511, 511, 533, 534, 560, 563, 568, 568, 569, 569, 575, 575, 576, 576, 577, 579], "ζ = 1/2": [44, 44, 44, 44, 67, 67, 126, 126, 126, 126, 185, 185, 185, 185, 201, 201, 218, 218, 218, 218, 227, 227, 227, 227, 305, 305, 347, 347, 412, 412, 511, 511, 511, 511, 534, 534, 564, 564, 569, 569, 569, 569, 576, 576, 576, 576, 577, 577]}}, "density_of_states": {"bin_width_cm-1": 40, "percent_of_modes": [0, 0, 2, 8, 4, 13, 13, 11, 8, 3, 1, 0, 4, 15, 19]}, "mean_frequency_cm-1": 366, "mean_frequency_by_element_cm-1": {"Ti": 268, "Si": 238, "N": 539}, "debye_temperature_of_the_mean_frequency_K": 703, "widest_gap_cm-1": 91, "branch_groups": [{"branches": 28, "range_cm-1": [0, 349], "kinetic_energy_percent": {"Ti": 81, "Si": 16}}, {"branches": 2, "range_cm-1": [378, 418], "kinetic_energy_percent": {"Si": 78, "Ti": 21}}, {"branches": 18, "range_cm-1": [509, 599], "kinetic_energy_percent": {"N": 94}}], "zero_point_energy_meV_per_atom": 68.1, "vibrational_free_energy_meV_per_atom": {"50 K": 68, "100 K": 67, "200 K": 61, "298 K": 47, "600 K": -31, "1000 K": -190}, "vibrational_entropy_J_per_K_mol_atoms": {"50 K": 0.4, "100 K": 2.9, "200 K": 10.1, "298 K": 16.9, "600 K": 31.8, "1000 K": 44.0}, "isochoric_heat_capacity_J_per_K_mol_atoms": {"50 K": 1.4, "100 K": 6.4, "200 K": 14.7, "298 K": 19.0, "600 K": 23.2, "1000 K": 24.3}, "isochoric_specific_heat_at_298_K_J_per_g_K": 0.581, "mean_on_site_force_constant_N_per_m": {"Ti": 223, "Si": 114, "N": 245}, "rms_displacement_along_one_axis_at_298_K_Å": {"Ti": 0.057, "Si": 0.093, "N": 0.058}, "rms_displacement_along_one_axis_at_0_K_Å": {"Ti": 0.038, "Si": 0.056, "N": 0.049}, "rms_displacement_by_axis_at_298_K_Å": {"Ti": {"c": 0.058, "perpendicular to c": 0.057}, "Si": {"c": 0.054, "perpendicular to c": 0.108}, "N": {"c": 0.06, "perpendicular to c": 0.058}}}, "structure": {"cell": {"a": 2.99, "c": 22.504}, "sites": [["Ti", "4e", 0, 0, 0.1604], ["Ti", "4f", "1/3", "2/3", 0.0552], ["Si", "2c", "1/3", "2/3", 0.25], ["N", "2a", 0, 0, 0], ["N", "4f", "1/3", "2/3", 0.6088]], "relaxed_in": "r²SCAN", "starting_structure": "a calculated one from the Open Quantum Materials Database"}, "ground_state": {"method": "r²SCAN", "program": "dft", "energy_above_hull_meV_per_atom": 32, "magnetic_order": "none"}, "notes_on_the_results": {"notes": ["The zone's boundary is listed only where a wave doubles the cell. The softest mode there has 74% of its kinetic energy on Ti and 16% on N, and moves the atoms mostly perpendicular to c."]}, "run_times": {"this_property": ["r²SCAN single point (16 atoms, 384 k-points): 21 s on 4 vCPUs (Intel Xeon).", "r²SCAN single point, 65 runs: from 11 s (16 atoms, 1,024 k-points) to 7.9 min (64 atoms, 96 k-points) on 16 vCPUs, summing to 3.2 h.", "phonopy, phonon spectrum and thermal properties from given force constants (16 atoms): 2 s on 4 vCPUs (AMD EPYC).", "phonopy, phonon density of states from given force constants (16 atoms): 2 s on 4 vCPUs (AMD EPYC).", "phonopy, phonon dispersion from given force constants (16 atoms): 2 s on 4 vCPUs (AMD EPYC).", "Together these used 51 vCPU-hours."]}}